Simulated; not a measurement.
{"title": "A matched pair for the selective deposition of Mo: Mo(CO)₆, with MeSH as the inhibitor, on TiN(100) and on SiO₂", "precursor": "Mo(CO)₆ [hexacarbonylmolybdenum]", "inhibitor": "MeSH [methanethiol]", "co-reactant": "H₂ [hydrogen]", "series": ["Selective deposition: each precursor, after MeSH [methanethiol], on two surfaces. The first is bare TiN(100), and the second is amorphous SiO₂ with 4.1 OH per nm²", "Selective deposition: Mo(CO)₆ [hexacarbonylmolybdenum], after each inhibitor, on two surfaces. The first is bare TiN(100), and the second is amorphous SiO₂ with 4.1 OH per nm²"], "method": "Plane-wave PAW DFT, on periodic slabs. Learned potentials quenched any glass and proposed the poses and paths, and r²SCAN+rVV10 refined the lowest, so it gives the structures, bond lengths and charges. The other functionals' energies are single points on those structures, with hybrids only where the slab has a gap. A lower pose or path may exist, and only a few sorts of first reaction were searched. On a layer those were up to three sorts at what is left of the surface, and one attack on the inhibitor.", "known_errors": "Such calculations failed our test of whether they predict a measured selectivity. A kinetic rule, which we fixed beforehand, turned their energies into a call of growth on one surface, on the other, or with no selectivity. It was right for 22 of 50 published cases (44%), where always saying “no selectivity” is right for 25. Of the 25 selective cases it got 6 and had 3 backwards, and it called 9 of the other 25 selective. Where all the functionals agreed it was right for 19 of 38. On 24 further cases it got 11, as does that same guess. This tests the slabs, the energies and that rule together, and says nothing of any one energy's accuracy. The simpler comparisons of rates that are given here weren't tested themselves, and neither they nor the methods' agreement should be read as a forecast of whether or where a film grows. Each surface is one small, ideal patch, which is taken to stay as it is. A rate is that of the most reactive site that was found, however scarce, so a face with few such sites can seem as reactive as one with many. Steps, grain boundaries, dirt, later reactions, the precursor's decomposition in the gas and the growth of nuclei are left out, so a ratio of first steps' rates isn't a film's selectivity. This method's transition states missed our check against measurements: r²SCAN+rVV10 put 18 of 19, mostly of small molecules on silicon and metals, lower against the gas than experiments do, and was off by 0.38 eV on average (76% of their mean size, or 3.7 decades in a rate at 250 °C), and rev-vdW-DF2 by 0.30 eV (59%). A second check judged r²SCAN+rVV10's mean errors by pass marks that we fixed beforehand. Its measurements are mostly of small molecules, and its desorptions mostly of weakly bound ones, near 200 K. The 55 free-energy barriers to desorption from metals were 22% off, mostly too high, which passes, but is no better than guessing one value for all (rev-vdW-DF2 was 30% off, mostly too low, and misses). Without Au and Ag r²SCAN+rVV10's error is 32%, which would miss. The 31 on bare oxides and graphite were 18% off, which passes (rev-vdW-DF2 was 29% off, and misses). The 20 prefactors of desorption were 1.5 decades off, mostly too high, which only just passes, but is no better than guessing one value for all. The 16 free-energy barriers to a first reaction on metals were 26% off, mostly too low, which misses (rev-vdW-DF2 was 26% off, mostly too low, and misses). The 14 free-energy barriers to a layer's decomposition on metals were 51% off, mostly too high, which misses, and is no better than guessing one value for all (rev-vdW-DF2 was 50% off, and misses). The worst was four times too high, in a perfect layer that left its fragments no free site, and 3 more layers gave no value. The 10 chances that a precursor reacts at a collision were 4.2 decades off, too high in 8, which misses, and is no better than guessing one value for all (rev-vdW-DF2 was 4.0 decades off, too high in 8, and misses). About half of those references are our estimates from the dose that saturates a face, whereas the calculation is for its best site. The 12 chances that H₂ or CH₄ reacts at a collision with a metal were 1.6 decades off, too high in 12, which passes (rev-vdW-DF2 was 1.0 decades off, too high in 10, and passes). The 43 full layers' densities were 27% off, which misses. On metals the outcome was right for 42 of 43 molecules that react on heating, and 18 of 27 that leave whole, which misses. Another 5 of its slowest cases hadn't ended. No rate was checked for a precursor of Mo, Ru or Hf, on a native oxide, or for any precursor on a layer. The SiO₂ slab isn't in its lowest form. The values here count from the slab as it was prepared, unless they say otherwise.", "definitions": "Energies are electronic ones, in eV, with no zero-point term. A binding energy, a top and a reaction energy count from the surface and the molecule apart, and are negative where they lie lower. A reaction's top is its highest saddle, or what stands in for one, and its products may lie higher still. Its barrier is that top above the whole molecule's bound state, as it's given. No barrier was searched between that state and the gas or a path's start, so the desorption barrier is taken as the binding's size. A reaction's values are those of the site where its path was followed, and its product may lie lower at another. A table of the fastest reaction's rates takes each method's own fastest at each temperature. But on a layer each reaction's way in from the gas was followed too, and gives the top where it's the harder step. A layer's loss counts from the intact layer, with any co-reactant apart. It's that of one of the better-held molecules, so a weaker one may go sooner, and the last ones later. A method that has no value for it is given r²SCAN+rVV10's in the fates. Those and the uptakes are a freshly dosed layer's, before any co-reactant. A star marks what is bound to the surface, and ·H a molecule or ligand that has taken up a hydrogen.", "rates": {"about": "Rates are by transition-state theory, from each named method's energies on r²SCAN+rVV10's structures, with a value for each temperature. The spread is the range of the methods' logarithms. rev-vdW-DF2 and optB88-vdW are close kin, so their agreement shows little. Gases are ideal, with their translation, rigid rotation, symmetry number and spin. Calculated vibrations are r²SCAN+rVV10's harmonic ones, of the whole molecule and of the surface's light atoms that it engages. A small imaginary one counts as real, and any under 50 cm⁻¹ is raised to that. Estimated vibrations come from a rule of ours, which turns a gas's rigid motions into soft vibrations and is fitted to calculated ones, so their prefactors are only typical ones. On 919 calculated states, most of them outside that fit, it misses the free energy's thermal part by 12% on average (about 13-fold in a rate at 280 °C), and by far more with bulky ligands, so it's shifted to match a like calculated state where there is one. For a bulky precursor that is bonded or reacting on an insulator's layer, that shift instead comes from fits of ours to how tightly its structure is held, made on about 4,000 calculated states. With each face left out in turn, they miss those states' thermal part by 5% on average (about threefold in a rate at 250 °C). They're less sure in the most crowded states, and at a top that is no saddle. On a conductor's layer the same fits are used, and are less sure, since they were made on insulators. They're corrected there by half of their mean miss on the clean face, for that precursor or else for others. Every site is taken to cover 0.2 nm², to match the calculated one, to ignore its neighbours and to trap each molecule that strikes it while it's empty. Desorption follows from that by detailed balance. “At once” marks a constant over kT/h, about 10¹³ s⁻¹, where this theory fails and no spread is given. A reaction's rate is how fast an unreacted site is converted for good, if that were its only reaction. A product can fall back until its by-product leaves, or until a further step uses it up, which is assumed to take a second. Only the time that a site spends unreacted is counted, so a rate can exceed that step's. A layer's group that leaves as a molecule counts as lost only once it's in the gas. An H atom that splits off an arriving molecule on a metal is assumed not to return. The rate includes the wait for a molecule, so it can't exceed the collisions, and methods that all reach that limit may still differ on the barrier. Tunnelling, other conformers and a weakly bound molecule's free gliding are left out, so the spread isn't the whole error. These are single steps on an ideal face, and not rates of growth.", "celsius": [150, 250, 350], "pressures_Pa": {"precursor": 10, "inhibitor": 100, "co-reactant": 100}}, "surfaces": {"TiN(100)": {"is": "bare TiN(100)", "work_function_eV": {"r²SCAN+rVV10": 2.79}}, "SiO₂": {"is": "amorphous SiO₂ with 4.1 OH per nm²", "note": "This is one patch of 1.5 nm² of one glass, whose sites differ from each other and from other patches'. It has strained small rings, and hollows about 5 Å deep.", "slab's_band_edges_from_the_vacuum_eV": {"r²SCAN+rVV10": {"highest_filled": -8.15, "lowest_empty": -1.93}, "HSE06-D3(BJ)": {"highest_filled": -9.09, "lowest_empty": -1.75}}}}, "precursor_on_the_clean_surfaces": {"TiN(100)": {"whole_molecule": {"held_by": "2 bonds between its C and the face's Ti and 4 bonds between its O and the face's Ti", "shortest_distances_Å": {"its C to the face's Ti": 2.12, "its O to the face's Ti": 2.11}, "its_most_stretched_bond": "Mo–C, by 9%", "bader_charge_of_the_bound_molecule_e": -1.31, "binding_energy_eV": {"r²SCAN+rVV10": -1.66, "rev-vdW-DF2": -1.1, "optB88-vdW": -1.33, "spread": "0.56 eV (34%)"}, "vibrations": "calculated", "desorption": {"log10_prefactor_per_second_at_250_C": 19.5, "log10_rate_constant_per_second": {"r²SCAN+rVV10": [0.3, 4.0, 6.5], "rev-vdW-DF2": [7.0, 9.4, 11.0], "optB88-vdW": [4.2, 7.2, 9.1], "spread": [6.7, 4.5]}}}, "fastest_reaction_by_r²SCAN+rVV10_at_250_C": {"equation": "Mo(CO)₆ → Mo(CO)₅* + CO* (one of its paths)", "doubts": ["Some of these results are doubtful; see the notes after them."], "sort": "scission of its Mo–CO bond", "lengths_at_its_top_Å": {"Mo–C, parting": 2.5}, "bader_charge_of_the_gas's_atoms_at_its_end_e": -1.59, "reaction_energy_eV": {"r²SCAN+rVV10": -2.49, "rev-vdW-DF2": -1.81, "optB88-vdW": -2.11, "spread": "0.68 eV (27%)"}, "vibrations": "calculated", "log10_prefactor_per_second_at_250_C": 13.7, "notes_on_the_results": {"doubts": ["Its saddle is DFT's version of a proposed path's top, and wasn't joined to the reactants and the product, so a higher one may lie on the way.", "Its reaction energy is that of a lower form of the product, to which no way was calculated."]}}, "other_reactions": [{"equation": "Mo(CO)₆ → MoC₆O₆*, with new covalent bonds", "no_result": "DFT followed it, but its top, its product or its rate was unsound, so its values are left out. As calculated it wasn't clearly faster than those that are given, though it might be."}, {"equation": "Mo(CO)₆ → Mo(CO)₅* + CO* (one of its paths)", "doubts": ["Some of these results are doubtful; see the notes after them."], "r²SCAN+rVV10": {"reaction_energy_eV": -2.49}, "notes_on_the_results": {"doubts": ["Its saddle is very loose, or another motion's.", "Its reaction energy is that of a lower form of the product, to which no way was calculated."]}}]}, "SiO₂": {"cell": "1.45 nm², 101 atoms before the gas, 1×1 k-points and 540 eV", "whole_molecule": {"held_by": "2 hydrogen bonds between its O and the face's H", "shortest_distances_Å": {"its O to the face's H": 1.9}, "bader_charge_of_the_bound_molecule_e": 0.0, "binding_energy_eV": {"r²SCAN+rVV10": -0.76, "rev-vdW-DF2": -0.64, "optB88-vdW": -0.95, "HSE06-D3(BJ)": -0.89, "ωB97M-V": -0.78, "spread": "0.31 eV (41%)"}, "vibrations": "calculated", "desorption": {"log10_prefactor_per_second_at_250_C": 17.6, "log10_rate_constant_per_second": {"r²SCAN+rVV10": [9.9, 11.4, 12.3], "rev-vdW-DF2": [11.3, 12.5, "at once"], "optB88-vdW": [7.5, 9.5, 10.8], "HSE06-D3(BJ)": [8.3, 10.1, 11.3], "ωB97M-V": [9.6, 11.1, 12.2], "spread": [3.8, 3.0, null]}}}, "fastest_reaction_by_r²SCAN+rVV10_at_250_C": {"equation": "Mo(CO)₆ → Mo(CO)₅* + CO", "sort": "loss of its CO to the gas", "lengths_at_its_top_Å": {"Mo–C, parting": 3.02, "Mo–O, forming": 2.88}, "reaction_energy_with_the_by_product_in_the_gas_eV": {"r²SCAN+rVV10": 0.25, "rev-vdW-DF2": 0.41, "optB88-vdW": 0.06, "HSE06-D3(BJ)": 0.16, "ωB97M-V": 0.05, "spread": "0.36 eV (144%)"}, "desorption_barrier_of_the_by_product_eV": {"r²SCAN+rVV10": 0.11, "rev-vdW-DF2": 0.09, "optB88-vdW": 0.14, "HSE06-D3(BJ)": 0.12, "ωB97M-V": 0.11, "spread": "0.05 eV (45%)"}, "vibrations": "calculated", "log10_prefactor_per_second_at_250_C": 13.3}}}, "inhibitor_on_the_clean_surfaces": {"TiN(100)": {"whole_molecule": {"held_by": "1 bond between its S and the face's Ti", "shortest_distances_Å": {"its S to the face's Ti": 2.66}, "bader_charge_of_the_bound_molecule_e": -0.01, "binding_energy_eV": {"r²SCAN+rVV10": -0.8, "rev-vdW-DF2": -0.72, "optB88-vdW": -0.78, "spread": "0.08 eV (10%)"}, "vibrations": "calculated", "desorption": {"log10_prefactor_per_second_at_250_C": 16.1, "log10_rate_constant_per_second": {"r²SCAN+rVV10": [7.8, 9.4, 10.4], "rev-vdW-DF2": [8.8, 10.2, 11.1], "optB88-vdW": [8.0, 9.6, 10.6], "spread": [1.0, 0.8, 0.7]}}}, "fastest_reaction_by_r²SCAN+rVV10_at_250_C": {"equation": "MeSH → SMe* + H*, by S–H scission, with the H going to the face's N", "doubts": ["Some of these results are doubtful; see the notes after them."], "sort": "scission of its S–H bond at the face's N", "lengths_at_its_top_Å": {"S–H, parting": 1.54, "H–N, forming": 1.44}, "bader_charge_of_the_gas's_atoms_at_its_end_e": -0.24, "vibrations": "calculated and estimated", "log10_prefactor_per_second_at_250_C": 12.5, "notes_on_the_results": {"doubts": ["By r²SCAN+rVV10 at 250 °C its H could return within a second, so its rate holds only if that H is carried off."]}}, "other_reactions": [{"equation": "MeSH → SMe* + H*, by S–H scission, on the face's metal atoms"}, {"equation": "MeSH → CH₃S* + H*, by C–H scission, with the H going to the face's N", "notes_on_the_results": {"doubts": ["At 250 °C its product mostly falls back."]}}]}, "SiO₂": {"cell": "1.45 nm², 101 atoms before the gas, 1×1 k-points and 540 eV", "whole_molecule": {"held_by": "2 hydrogen bonds between its S and the face's H", "shortest_distances_Å": {"its S to the face's H": 2.36}, "bader_charge_of_the_bound_molecule_e": 0.07, "binding_energy_eV": {"r²SCAN+rVV10": -0.67, "rev-vdW-DF2": -0.67, "optB88-vdW": -0.79, "HSE06-D3(BJ)": -0.76, "ωB97M-V": -0.65, "spread": "0.14 eV (21%)"}, "vibrations": "calculated", "desorption": {"log10_prefactor_per_second_at_250_C": 15.5, "log10_rate_constant_per_second": {"r²SCAN+rVV10": [8.9, 10.2, 11.0], "rev-vdW-DF2": [8.9, 10.2, 11.1], "optB88-vdW": [7.5, 9.1, 10.1], "HSE06-D3(BJ)": [7.8, 9.3, 10.3], "ωB97M-V": [9.1, 10.4, 11.2], "spread": [1.6, 1.3, 1.1]}}}, "fastest_reaction_by_r²SCAN+rVV10_at_250_C": {"equation": "OH* + MeSH → SMe* + H₂O", "sort": "condensation of its S–H with the face's O–H group", "lengths_at_its_top_Å": {"S–H, parting": 1.8, "O–H, parting": 1.12, "Si–S, forming": 2.46, "H–O, forming": 1.06}, "reaction_energy_with_the_by_product_in_the_gas_eV": {"r²SCAN+rVV10": 0.76, "rev-vdW-DF2": 0.68, "optB88-vdW": 0.66, "HSE06-D3(BJ)": 0.65, "ωB97M-V": 0.76, "spread": "0.11 eV (14%)"}, "desorption_barrier_of_the_by_product_eV": {"r²SCAN+rVV10": 0.44, "rev-vdW-DF2": 0.37, "optB88-vdW": 0.46, "HSE06-D3(BJ)": 0.38, "ωB97M-V": 0.41, "spread": "0.09 eV (20%)"}, "vibrations": "calculated", "log10_prefactor_per_second_at_250_C": 10.8}, "other_reactions": [{"equation": "MeSH → SMe* + H*, by S–H scission, opening one of the face's Si–O bonds", "notes_on_the_results": {"doubts": ["At 250 °C its product mostly falls back.", "A path with a saddle 0.29 eV lower was passed over, for its poorer product or its other stages."]}}]}}, "inhibitor_layers": {"TiN(100)": {"form": "a layer of CH₃S from MeSH, held by S–Ti bonds (MeSH → CH₃S* + ½ H₂)", "doubts": ["Some of these results are doubtful; see the notes after them."], "molecules_in_the_cell": 11, "molecules_per_nm2": 6.2, "height_Å": 4.0, "bonds_to_the_face": {"S–Ti": {"for_each_molecule": 1.9, "mean_Å": 2.56}}, "share_of_the_face_hidden_from_above": 0.94, "widest_opening_from_above_Å": 0.9, "widest_opening_with_one_missing_Å": 1.4, "energy_of_adding_the_first_eV": {"r²SCAN+rVV10": -1.33, "rev-vdW-DF2": -1.16, "optB88-vdW": -1.25, "spread": "0.17 eV (13%)"}, "loss_by_heat": {"equation": "CH₃S* → CH₃* + S*", "doubts": ["Some of these results are doubtful; see the notes after them."], "reaction_energy_eV": {"r²SCAN+rVV10": 0.93, "rev-vdW-DF2": 1.14, "optB88-vdW": 1.03, "spread": "0.21 eV (23%)"}, "vibrations": "calculated and estimated", "log10_rate_of_crossing_its_top_per_molecule_per_second": {"r²SCAN+rVV10": [-8.5, -4.5, -1.8], "rev-vdW-DF2": [-8.2, -4.3, -1.6], "optB88-vdW": [-7.6, -3.8, -1.2], "spread": [0.9, 0.7, 0.6]}, "notes_on_the_results": {"doubts": ["By r²SCAN+rVV10 at 250 °C its product mostly falls back, so its rate of crossing is an upper limit on its decomposing by this path.", "In CH₃S* → CH₃* + S* nothing was followed to the gas. Its products lie where the path ended, which may be far above their lowest places. So the molecule may decompose nearly as fast as it crosses that top."]}}, "loss_by_H₂": {"equation": "CH₃S* + H₂ → MeSH + H*", "doubts": ["Some of these results are doubtful; see the notes after them."], "note": "In r²SCAN+rVV10 its top is crossed far faster than this, and the rate is set by the escape of what leaves.", "reaction_energy_with_the_by_product_adsorbed_eV": {"r²SCAN+rVV10": 0.54, "rev-vdW-DF2": 0.65, "optB88-vdW": 0.6, "spread": "0.11 eV (20%)"}, "reaction_energy_with_the_by_product_in_the_gas_eV": {"r²SCAN+rVV10": 1.5, "rev-vdW-DF2": 1.53, "optB88-vdW": 1.6, "spread": "0.10 eV (7%)"}, "vibrations": "calculated", "log10_rate_per_molecule_per_second": {"r²SCAN+rVV10": [-9.5, -6.2, -3.9], "rev-vdW-DF2": [-9.8, -6.4, -4.2], "optB88-vdW": [-10.6, -7.0, -4.7], "spread": [1.1, 0.8, 0.8]}, "notes_on_the_results": {"doubts": ["The layer is crowded, in that its weakest molecule gains 0.7 eV less than a lone one in r²SCAN+rVV10. Any one molecule's loss can relieve that, so a fast loss may only thin the layer."]}}, "notes_on_the_results": {"doubts": ["The program warned of the cell with 1 molecule (density in vacuum).", "The program warned of the cell with 2 molecules (density in vacuum).", "The program warned of the cell with 4 molecules (density in vacuum).", "The program warned of the cell with 5 molecules (density in vacuum).", "The program warned of the cell with 6 molecules (density in vacuum).", "The program warned of the cell with 7 molecules (density in vacuum).", "The program warned of the cell with 9 molecules (density in vacuum).", "The program warned of the cell with 10 molecules (density in vacuum).", "The program warned of the cell with 11 molecules (density in vacuum).", "The program warned of the cell with 12 molecules (density in vacuum).", "The program warned of the layer with a hole (density in vacuum)."]}}, "SiO₂": {"no_layer": "No layer was built, since by r²SCAN+rVV10 the whole molecule leaves within a second even at 100 °C, and no reaction that was found would leave a lasting product within an hour at 1 kPa and up to 400 °C."}}, "precursor_on_a_full_layer": {"TiN(100)": {"cell": "1.78 nm², with 215 atoms in the slab and its layer, 2×2 k-points and a cutoff of 540 eV", "not_searched": ["The clean face's reaction Mo(CO)₆ → MoC₆O₆*, with new covalent bonds wasn't searched here."], "whole_molecule": {"held_by": "no bond or hydrogen bond, going by distances", "shortest_distances_Å": {"its C to an inhibitor's H": 2.83}, "height_of_its_Mo_above_the_undisturbed_layer's_highest_heavy_atom_Å": 3.2, "bader_charge_of_the_bound_molecule_e": -0.02, "binding_energy_eV": {"r²SCAN+rVV10": -0.42, "rev-vdW-DF2": -0.33, "optB88-vdW": -0.51, "spread": "0.18 eV (43%)"}, "vibrations": "estimated", "desorption": {"log10_rate_constant_per_second": {"r²SCAN+rVV10": [12.7, "at once", "at once"], "rev-vdW-DF2": ["at once", "at once", "at once"], "optB88-vdW": [11.6, 12.6, "at once"]}}}}}, "precursor_on_a_layer_with_one_molecule_missing": {"TiN(100)": {"cell": "1.78 nm², with 210 atoms in the slab and its layer, 2×2 k-points and a cutoff of 540 eV", "not_searched": ["The clean face's reaction Mo(CO)₆ → MoC₆O₆*, with new covalent bonds wasn't searched here."], "whole_molecule": {"held_by": "no bond or hydrogen bond, going by distances", "shortest_distances_Å": {"its C to an inhibitor's H": 2.78}, "height_of_its_Mo_above_the_undisturbed_layer's_highest_heavy_atom_Å": 3.8, "bader_charge_of_the_bound_molecule_e": -0.02, "binding_energy_eV": {"r²SCAN+rVV10": -0.38, "rev-vdW-DF2": -0.31, "optB88-vdW": -0.49, "spread": "0.18 eV (47%)"}, "vibrations": "estimated", "desorption": {"log10_rate_constant_per_second": {"r²SCAN+rVV10": ["at once", "at once", "at once"], "rev-vdW-DF2": ["at once", "at once", "at once"], "optB88-vdW": [11.9, 12.8, "at once"]}}}, "fastest_reaction_by_r²SCAN+rVV10_at_250_C": {"equation": "[CH₃S]* + Mo(CO)₆ → [CH₃S]Mo(CO)₅* + CO, where the inhibitor's group is in square brackets", "doubts": ["Its by-product was started where a simple model of dispersion holds it well, so it may bind more strongly elsewhere on the surface."], "sort": "an attack at a lone pair of the inhibitor's S", "lengths_at_its_top_Å": {"Mo–C, parting": 3.13, "Mo–S, forming": 3.21}, "reaction_energy_with_the_by_product_in_the_gas_eV": {"r²SCAN+rVV10": 0.65, "rev-vdW-DF2": 0.87, "optB88-vdW": 0.62, "spread": "0.25 eV (38%)"}, "desorption_barrier_of_the_by_product_eV": {"r²SCAN+rVV10": 0.16, "rev-vdW-DF2": 0.13, "optB88-vdW": 0.2, "spread": "0.07 eV (44%)"}, "vibrations": "estimated", "log10_prefactor_per_second_at_250_C": 11.3}, "other_reactions": [{"equation": "Mo(CO)₆ → Mo(CO)₅* + CO*", "r²SCAN+rVV10": {"reaction_energy_eV": 0.19}, "notes_on_the_results": {"doubts": ["At 250 °C its product mostly falls back."]}}]}}, "comparison": {"about": "These are calculated steps on ideal slabs, and no forecast of whether or where a film grows, even where the methods agree. A rule that we built on such steps called 22 of 50 published cases of selective deposition rightly (44%), where always saying “no selectivity” gets 25. What follows comes from the same states as the rates above. The precursor's uptake is how often an empty site gains it for at least a second. Where the bound molecule stays that long, every collision is assumed to count, less any that a calculated saddle before that state turns back. Otherwise it's the collisions times the chance of its likeliest reaction that leaves its central atom there. It has a range where a product can fall back or carry that atom off, or where the whole molecule, if it ignored its neighbours, would fill most sites but leaves within a second, as the further step that uses that state up takes a second or no time. Where r²SCAN+rVV10 has a by-product leave within that second, its calculated exit is the further step, and gives no range. By our own criterion the inhibitor stays where a lone molecule takes the layer's form within 100 s at 100 Pa, and then can't return to the gas within a second. A form that loses an H to a metal, or an acidic one to a bare metallic nitride's N or a metal's adsorbed O (whose hop to the metal is assumed), stays instead unless it's over 0.2 eV uphill in free energy, with that H adsorbed or gone as H₂ at 0.1 Pa, and always where we lack the H's energy. The layer is then taken to be complete, unless heat removes one of its molecules, or takes one over the top of a scission on a metal (other than a β hydrogen's), within a second, which may only thin it, and the precursor then has no rate. Nor has it where a form that wouldn't last crosses such a top, or loses one of two fragments other than H, sooner than it returns to the gas. Otherwise, where no form stays the surface is taken to be clean, though a few molecules may still break there, and where only another form does, whose layer wasn't calculated, the precursor has no rate. A layer is full by our own cut-off on what a further molecule gains, and a missing molecule's site is as it was before the inhibitor came. Further bonds, cross-links and reactions of a molecule's leftover ligands are left out, and only a few sorts of loss were searched. A form that has given off a by-product is assumed not to return, though on a hydroxylated oxide it might, by taking a neighbouring OH's proton.", "the_inhibitor's_fate": {"TiN(100)": {"r²SCAN+rVV10": ["stays", "stays", "stays"], "rev-vdW-DF2": ["stays", "stays but may not fill its layer", "stays but may not fill its layer"], "optB88-vdW": ["stays", "stays", "stays"]}, "SiO₂": {"r²SCAN+rVV10": ["reacts too slowly to stay", "reacts too slowly to stay", "reacts too slowly to stay"], "rev-vdW-DF2": ["reacts too slowly to stay", "reacts too slowly to stay", "reacts too slowly to stay"], "optB88-vdW": ["reacts too slowly to stay", "reacts too slowly to stay", "reacts too slowly to stay"], "HSE06-D3(BJ)": ["reacts too slowly to stay", "reacts too slowly to stay", "reacts too slowly to stay"], "ωB97M-V": ["reacts too slowly to stay", "reacts too slowly to stay", "reacts too slowly to stay"]}}, "log10_of_the_precursor's_uptake_on_TiN(100)_over_that_on_SiO₂": {"without the inhibitor": {"r²SCAN+rVV10": [9.9, 8.8, 7.8], "rev-vdW-DF2": [11.5, "7.5 to 9.5", "3.9 to 7.8"], "optB88-vdW": [7.1, 6.4, "3.2 to 6.1"], "spread": [4.4, 3.1, 4.6]}}, "at_250_C": {"the inhibitor": "By r²SCAN+rVV10, on TiN(100) the inhibitor stays, and on SiO₂ it reacts too slowly to stay. On TiN(100) the layer's form lasts only if the H that it loses is carried off.", "without the inhibitor": "By r²SCAN+rVV10, on TiN(100) the precursor is taken up by reacting (Mo(CO)₆ → Mo(CO)₅* + CO* (one of its paths)), at about 10^4 s⁻¹. On TiN(100) part of that reaction's way has no calculated top, so the rate may be too high. On SiO₂ the precursor is taken up by reacting (Mo(CO)₆ → Mo(CO)₅* + CO), at about 10^-5 s⁻¹. Its calculated uptake is at least tenfold faster on TiN(100) by all 3 methods."}}, "run_times": {"about": "Measured hours of all the calculations that this pair draws on, most of which other records share. A card is a GPU.", "programs": ["dft", "dft", "PET-MAD-S 1.6.0", "dft-python", "simple-dftd3 1.7"], "r²SCAN+rVV10": {"core_hours": 1972.53}, "rev-vdW-DF2": {"core_hours": 216.23}, "optB88-vdW": {"core_hours": 216.4}, "HSE06-D3(BJ)": {"core_hours": 0.83, "card_hours": 0.06}, "ωB97M-V": {"core_hours": 2.18, "card_hours": 0.14}, "searches, and other runs": {"core_hours": 640.25, "card_hours": 0.23}}}